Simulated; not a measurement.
{"formula": "V3O5F3", "space_group": "Cc", "property": "surface energy and band edges", "of": {"face": "(0 1 0)", "terminations": ["F, with F at 0.96 Å beneath it as cut", "F, with 2 O at 0.39 Å beneath it as cut"]}, "method": {"name": "r²SCAN+U (U = 1 eV on V) on a slab", "program": "dft"}, "notes": ["The cut isn't flat, but goes round some atoms.", "The cut breaks 9.1 V–F (1.91 to 2.02 Å) and 9.1 V–O (2.38 to 2.39 Å) bonds per nm², for the two new faces together.", "The slab's two sides differ, so its energy and stress are their means, and any pair of numbers is in the order of the terminations.", "In the slab, the orbitals that have a U started from the crystal's own filling. The free atoms were slightly shaken. The outer ions' other fillings weren't searched, and one may lie lower.", "The slab is bare and stoichiometric. A learned potential (PET-OMat) chose its cut and starting positions, from which r²SCAN+U relaxed it, with its middle held.", "The remaining notes are on the crystal's structure and ground state.", "r²SCAN+U can choose the wrong magnetic order, or give one to a crystal that really has none.", "A U can give moments to a compound with one d electron that really has none, as it does the metal SrVO₃, and VO₂, whose ions really pair."], "caution": "Some of these results are doubtful; see the notes after them.", "values": {"mean_surface_energy_J_per_m2": null, "ionisation_energy_eV": null, "electron_affinity_eV": null}, "structure": {"cell": {"a": 8.982, "b": 11.379, "c": 4.89, "beta": 91.41}, "sites": [["V", "4a", 0, 0.0898, 0], ["V", "4a", 0.0137, 0.4036, 0.5782], ["V", "4a", 0.2632, 0.1648, 0.5588], ["O", "4a", 0.1328, 0.0711, 0.6992], ["O", "4a", 0.1382, 0.3035, 0.6678], ["O", "4a", 0.3915, 0.169, 0.8732], ["O", "4a", 0.3852, 0.3061, 0.4159], ["O", "4a", 0.4002, 0.0742, 0.3786], ["F", "4a", 0.1204, 0.4616, 0.2692], ["F", "4a", 0.1479, 0.1737, 0.2083], ["F", "4a", 0.4078, 0.4536, 0.8407]], "relaxed_in": "r²SCAN+U (U = 1 eV on V)", "starting_structure": "a calculated one from the Alexandria database", "slab": {"atoms": 44, "thickness_A": 11.4, "surface_cell": {"a": 4.89, "b": 8.98, "gamma": 88.6}}}, "ground_state": {"method": "r²SCAN+U", "program": "dft", "energy_above_hull_meV_per_atom": 47, "magnetic_order": "ferromagnetic"}, "notes_on_the_results": {"notes": ["The slab, or the cell that it's set against, may not have kept the crystal's state of spins and orbitals. So its figures are unreliable, and none is given as a value."], "on_the_method": {"known_error": "None applies, since it gives no value."}}, "run_times": {"this_property": ["The learned potential PET-OMat, first guess at the structure, which DFT may not use (22 atoms): 13 s on 4 vCPUs (AMD EPYC).", "The learned potential PET-OMat, screening and relaxations of candidate slabs, 6 runs: from 2.2 min (at most 96 atoms, 1 face) to 9.4 min (at most 96 atoms, 13 faces) on 16 vCPUs (AMD EPYC), summing to 25 min.", "r²SCAN+U single point, 19 runs (spin-polarised): from 25 s (22 atoms, 120 k-points) to 15 min (132 atoms, 12 k-points, cell with vacuum) on 16 vCPUs (AMD EPYC), summing to 71 min.", "r²SCAN+U single point, 3 runs (spin-polarised, cell with vacuum): from 8.9 min (110 atoms, 60 k-points) to 21 min (132 atoms, 48 k-points) on 32 vCPUs (AMD EPYC), summing to 43 min.", "r²SCAN+U relaxation in a fixed cell, 4 runs (spin-polarised): from 93 s (22 atoms, 144 k-points, 7 steps) to 10 min (44 atoms, 15 k-points, cell with vacuum, 30 steps) on 16 vCPUs (AMD EPYC), summing to 20 min.", "r²SCAN+U single point with band energies, 2 runs (spin-polarised): 18 s (22 atoms, 90 k-points, bands at 1 k-point) and 3.6 min (66 atoms, 24 k-points, bands at 29 k-points, cell with vacuum) on 16 vCPUs (AMD EPYC).", "r²SCAN+U single point with band energies (22 atoms, 30 k-points, bands at 1 k-point, spin-polarised): 22 s on 4 vCPUs (AMD EPYC).", "HSE06 single point with band energies (22 atoms, 30 k-points, bands at 2 k-points, spin-polarised): 58 s on 16 vCPUs (AMD EPYC).", "HSE06 single point (44 atoms, 8 k-points, spin-polarised, cell with vacuum): 54 min on 16 vCPUs (AMD EPYC).", "Together these used 69 vCPU-hours.", "These runs were for 6 cuts of its faces together."]}}